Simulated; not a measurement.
{"formula": "Y9Mg4Ru", "space_group": "P6_3/mmc", "property": "relaxed structure and formation energy", "method": {"name": "r²SCAN", "program": "dft", "known_error": "On alloys and other crystals with few anions or none in our tests, it missed measured formation enthalpies by 0.05 eV per atom and volumes by 1.5% on average. Its competing phases and elements may have used any of our builds. Put on one zero, their energies agreed within 0.13 meV per atom in nine of ten, but about one magnetic run in fifty ended in another state."}, "notes": ["A learned potential took the relaxation's first steps, and DFT finished it. No distortion of lower symmetry was looked for, except any that an order of spins or orbitals brings, so the crystal may be unstable against one.", "The hull is built from a list of measured and predicted phases of these elements, in the same method. Most of those were relaxed by a learned potential and then loosely by DFT, which in a few left the potential's cell as it was.", "In our tests the cohesive energies of 22 transition metals missed by 0.4 eV per atom on average, and a compound carries its elements' errors in proportion.", "The states at the Fermi level are averaged over about 0.1 eV.", "A label such as Y1 counts that element's sites, in the structure's order.", "The formation energy is relative to hcp Y (ferromagnetic in r²SCAN, unlike the real metal; the moments lower that metal by about 40 meV per Y atom), hcp Mg and hcp Ru.", "Our list of phases has no other structure of this formula, so none was compared."], "caution": "Some of these results are doubtful; see the notes after them.", "values": {"formation_energy_eV_per_atom": -0.168, "energy_above_hull_meV_per_atom": 0, "cohesive_energy_eV_per_atom": 3.76, "band_gap_eV": 0.0, "states_at_fermi_level_per_eV_per_atom": 0.85, "unenhanced_sommerfeld_coefficient_mJ_per_K2_per_mol_of_atoms": 2.01, "density_g_per_cm3": 4.15, "volume_Å3_per_atom": 28.55, "magnetic_order": "ferromagnetic", "kind_of_order_is_decided_in_this_method": false, "net_moment_μB_per_formula_unit": 1.21, "dimensions_of_bonding": 3, "is_polar": false, "nearest_neighbours_Å": {"Y–Ru": 2.79, "Mg–Mg": 3.04, "Y–Mg": 3.3}, "neighbours": {"Y1": "2 Mg at 3.30 Å, 1 Ru at 3.50 Å and 10 Y (4 at 3.58, 2 at 3.63 and 4 at 3.69 Å)", "Y2": "1 Ru at 2.79 Å, 4 Mg (1 at 3.50 and 3 at 3.58 Å) and 9 Y at 3.58 to 3.73 Å", "Mg1": "6 Mg at 3.04 Å and 6 Y at 3.58 Å [icosahedron]", "Mg2": "4 Mg (2 at 3.04 and 2 at 3.12 Å) and 8 Y (2 at 3.30, 2 at 3.50 and 4 at 3.58 Å) [icosahedron]", "Ru": "9 Y (6 at 2.79 and 3 at 3.50 Å)"}, "lowest_mixture_of_other_formulas": [{"formula": "YMg", "space_group": "Pm-3m", "share_of_atoms": 0.571, "formation_energy_eV_per_atom": -0.112, "structure_is_from": "the Materials Project"}, {"formula": "Y3Ru", "space_group": "Pnma", "share_of_atoms": 0.286, "formation_energy_eV_per_atom": -0.293, "structure_is_from": "the Materials Project"}, {"formula": "Y", "share_of_atoms": 0.143}], "energy_above_that_mixture_meV_per_atom": -20}, "structure": {"cell": {"a": 9.694, "c": 9.823}, "sites": [["Y", "6h", 0.5419, 0.0838, 0.25], ["Y", "12k", 0.2101, 0.4202, 0.06], ["Mg", "2a", 0, 0, 0], ["Mg", "6h", 0.8929, 0.7858, 0.25], ["Ru", "2c", "1/3", "2/3", 0.25]], "relaxed_in": "r²SCAN", "before_relaxation": {"source": "a guess, made by putting other elements into another crystal's structure, and relaxing or resizing it with learned potentials", "space_group": "P6_3/mmc", "cell": {"a": 9.715, "c": 9.871}, "sites": [["Y", "6h", 0.5415, 0.083, 0.25], ["Y", "12k", 0.2102, 0.4204, 0.0606], ["Mg", "2a", 0, 0, 0], ["Mg", "6h", 0.8924, 0.7848, 0.25], ["Ru", "2c", "1/3", "2/3", 0.25]]}}, "notes_on_the_results": {"notes": ["The relaxed crystal is itself among the listed phases, one built by analogy with a form of Y₉Mg₄Co.", "The magnetic order is undecided, since the lowest states are too close to rank with confidence. DFT often gives a metal weak moments that the real one lacks, so this one's may not be real."]}, "run_times": {"relaxation_and_ground_state": ["The learned potential PET-MAD, first guess at the structure, which DFT may not use (28 atoms): 12 s on 4 vCPUs (AMD EPYC).", "r²SCAN single point, 2 runs (28 atoms): 42 s (4×4×4 k-mesh, light settings) and 2.3 min (3×3×3 k-mesh, spin-polarised) on 4 vCPUs (Intel Xeon).", "r²SCAN single point, 12 runs: from 19 s (28 atoms, 5×5×5 k-mesh) to 2.9 min (56 atoms, 32 k-points, spin-polarised, light settings) on 16 vCPUs, summing to 12 min.", "r²SCAN relaxation (28 atoms, 4×4×4 k-mesh, 5 steps): 24 s on 16 vCPUs (Intel Xeon).", "r²SCAN single point with band energies (28 atoms, 5×5×5 k-mesh, bands at 56 k-points, spin-polarised): 62 s on 16 vCPUs (AMD EPYC).", "Together these used 3.8 vCPU-hours."]}}